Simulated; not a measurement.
{"formula": "Mn3FeN4", "space_group": "I-42m", "property": "optical response and colour of a metal", "method": {"name": "r²SCAN", "program": "dft", "known_error": "In our tests on 21 metals, its reflectance near 633 nm missed the measured one by 4 percentage points in the median, but by 19 to 28 in copper, TiN and AuAl₂, and in an earlier test by 38 in VN."}, "notes": ["The spectrum is that of independent particles, without local fields or spin–orbit coupling. The free electrons' damping isn't calculated, but taken as 0.1 eV. The transitions between bands are smeared by 0.1 eV, and their lifetimes, which would smooth peaks and dips, are left out.", "A reflectance is a flat surface's at normal incidence, and the colour is that of its mirror reflection in daylight. They and ε are means over polarisations. The film is free-standing and has that mean ε, and the sunlight is AM1.5G. The sphere is far smaller than the wavelength, and a value for a range is a mean over photon energy. The dip is the lowest clear local minimum from 390 to 750 nm, and its place is only rough.", "These are the figures of the magnetic order that is given, and can change much with that order. The plasma energy and colour can be far off if the moments are false.", "The lowest plasmon is taken as the first energy at which ε₁ rises through zero with an ε₂ under 2, or under 5 if that zero is sharp. The strongest peak of energy loss can lie far higher. Over 8 eV ε₁ often grazes zero, so the plasmon can be many eV wide, and another zero could have counted. Its energy hasn't been tested against measurement.", "The remaining notes are on the crystal's structure and ground state.", "r²SCAN can give a metal moments that are too large, or that the real one lacks, and can choose the wrong order.", "r²SCAN's large moments on Mn made several metals' volumes over 5% too large in our tests."], "structure": {"cell": {"a": 4.427, "c": 8.998}, "sites": [["Mn", "2a", 0, 0, 0], ["Mn", "4d", 0, 0.5, 0.25], ["Fe", "2b", 0, 0, 0.5], ["N", "8i", 0.252, 0.252, 0.377]], "relaxed_in": "r²SCAN", "starting_structure": "a calculated one from the Alexandria database"}, "values": {"unscreened_plasma_energy_of_free_electrons_eV": 1.69, "least_unscreened_plasma_energy_over_polarisations_eV": 1.36, "polarisation_of_plasmon_and_onset": "across c", "lowest_plasmon_eV": 9.83, "interband_onset_eV": null, "reflectance_percent": {"450 nm": 50, "550 nm": 49, "633 nm": 41, "650 nm": 40}, "permittivity_at_633_nm": {"ε1": 6.4, "ε2": 13}, "dip_in_reflectance": {"wavelength_nm": 650, "reflectance_percent": 40}, "interband_ε2": {"0.5 eV": 42, "0.75 eV": 34, "1 eV": 32, "1.25 eV": 24, "1.5 eV": 15, "2 eV": 13, "3 eV": 11, "5 eV": 5.6}, "colour_CIELAB": {"L*": 75, "a*": -6, "b*": -2, "C*": 7}, "sunlight_absorbed_by_an_opaque_piece_percent": 50, "daylight_through_a_10_nm_film_percent": 26, "width_of_hyperbolic_range_eV": 0.0, "absorption_of_a_small_sphere_in_water_um2_per_um3": {"400 to 700 nm": 17, "700 to 1350 nm": 7.1}, "mean_interband_ε2_from_800_to_2500_nm": 28}, "ground_state": {"method": "r²SCAN", "program": "dft", "energy_above_hull_meV_per_atom": 69, "magnetic_order": "ferrimagnetic"}, "notes_on_the_results": {"notes": ["The free electrons' plasma energy is 1.69 eV (1.8 across c and 1.4 along c). The plasmon is given for light polarised across c, where the crystal conducts best. That polarisation's ε₁ first rises through zero at 0.16 eV, but with an ε₂ of 132 that is too damped to count as a plasmon. The lowest zero that is sharp, or has little loss, is the plasmon at 9.83 eV. By axis, the lowest plasmons are: none under 8 eV (a zero at 0.16 eV is too damped) across c and 4.13 eV (a zero at 1.39 eV is too damped) along c.", "Up to 8 eV, the mean ε₂ of the transitions between bands has local peaks of 19 at 2.3 eV and 6.4 at 6.1 eV. For light polarised across c, the ε₂ of the transitions between bands is already over 1 at 0.3 eV, the lowest energy that is looked at, so no onset is given. A clear window, in which it stays under 1 just above the plasmon, is looked for only where the plasmon lies under 5 eV.", "At 633 nm, depending on the polarisation, it reflects 41% across c and 39% along c, a contrast of 2 points.", "Between 0.5 and 5 eV, a small sphere of it in water absorbs with its most prominent peak at 4.00 eV, where its cross-section for each volume is 78 μm² per μm³ and ε is −1.8 + 3.9i for the polarisation that absorbs most. The sphere's plasmon needs ε₁ near −3.5 and a small ε₂.", "From 2.41 eV to 2.86 eV, ε₁ is negative for one polarisation and positive for another, and that is the widest of several such stretches. But to count as hyperbolic it has to be larger in size than ε₂ in both, and no such range is 0.05 eV wide. Within that stretch it comes nearest at 2.60 eV, where ε is −3.3 + 15i across c and 1.7 + 15i along c."]}, "run_times": {"this_property": ["r²SCAN single point with independent-particle optics (8 atoms, 972 k-points, 486-point k-mesh for the optics, 95 bands, k·p interpolation between the k-points, spin-polarised): 1.7 min on 4 vCPUs (AMD EPYC)."]}}